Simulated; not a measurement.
{"formula": "Mg4TiZn5", "space_group": "P4/mmm", "property": "plasma frequency and Fermi velocity", "method": {"name": "r²SCAN", "program": "The DFT code and BoltzTraP2 26.3.1", "known_error": "In our tests on 28 metals, its plasma frequencies missed the measured ones by 13% in the median and were mostly too high, most of all in the magnets Fe and FeSn, at 1.7 and 2.6 times the measured."}, "notes": ["BoltzTraP2 interpolated the bands from 330 irreducible k-points. The sums over the Fermi surface are at 300 K, without spin–orbit coupling. The plasma frequency is Drude's, unscreened. All electrons are taken to have one mean free path λ, which isn't calculated. Correlations that make electrons heavier are left out."], "structure": {"cell": {"a": 3.065, "c": 17.919}, "sites": [["Mg", "2g", 0, 0, 0.1934], ["Mg", "2g", 0, 0, 0.3968], ["Ti", "1a", 0, 0, 0], ["Zn", "1d", 0.5, 0.5, 0.5], ["Zn", "2h", 0.5, 0.5, 0.0924], ["Zn", "2h", 0.5, 0.5, 0.2946]], "relaxed_in": "r²SCAN", "starting_structure": "a calculated one from the Alexandria database"}, "values": {"plasma_frequency_eV": 5.4, "rms_fermi_velocity_1e5_m_per_s": 7.1, "resistivity_times_mean_free_path_1e-16_ohm_m2": 13.3, "lowest_plasma_frequency_eV": 4.9, "highest_plasma_frequency_eV": 5.63, "resistivity_times_mean_free_path_along_best_axis_1e-16_ohm_m2": 12.5, "resistivity_times_mean_free_path_along_worst_axis_1e-16_ohm_m2": 15.0}, "ground_state": {"method": "r²SCAN", "program": "dft", "energy_above_hull_meV_per_atom": 63, "magnetic_order": "none"}, "notes_on_the_results": {"notes": ["The plasma frequency is 5.63 eV in the ab plane and 4.90 along c, with a root mean square of 5.40. On their own k-mesh, these sums have 0.37 states per eV and atom at the Fermi level.", "The resistivity times λ is 12.5 × 10⁻¹⁶ Ω m² in the ab plane and 15.0 along c, with a harmonic mean of 13.3."]}, "run_times": {"this_property": ["r²SCAN single point with band energies (10 atoms, 324 k-points, bands at 63 k-points): 18 s on 4 vCPUs (AMD EPYC).", "r²SCAN single point with band energies, 4 runs (10 atoms, 324 k-points): from 10 s (bands at 144 k-points) to 15 s (bands at 320 k-points) on 16 vCPUs, summing to 50 s.", "BoltzTraP2, band interpolation and Boltzmann transport, 3 runs (10 atoms, 7 bands): from 14 s (63 irreducible k-points) to 18 s (330 irreducible k-points) on 4 vCPUs (AMD EPYC), summing to 49 s.", "Together these used 18 vCPU-minutes."]}}